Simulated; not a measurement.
{"formula": "MgFeSi2O6", "space_group": "C2/c", "property": "phonon spectrum", "method": {"name": "harmonic phonons by finite displacements in r²SCAN+U", "program": "Our DFT code for the forces and phonopy 4.13 for the dynamical matrices, with our own scripts for the force constants, their interpolation and the sums", "known_error": "In our tests of r²SCAN, 11 of 136 crystals with a measured structure had an imaginary mode, and in 7 crystals whose lowest mode was at 20i to 73i cm⁻¹, VASP's lay within 9 cm⁻¹ of it. Those tests had phonopy's usual interpolation, and not this one, which hasn't been tested against measurement. It's least sure for the softest sound waves, which it can make too stiff or too soft, above all in layers, chains or molecules."}, "notes": ["The force constants are from frozen waves at 6 distinct wavevectors, on a superlattice that is at least 10 Å across.", "The LO–TO splitting is from Born charges and ε∞ found by perturbation theory in our DFT code with PBEsol+U, on the crystal as relaxed in PBEsol+U, with a U of 3.5 eV on Fe, so the longitudinal modes and the highest frequency are less sure than the rest.", "The optical frequencies at Γ are without the shift of the longitudinal modes.", "The zone's boundary is listed only where a wave doubles the cell.", "A negative frequency is an imaginary one.", "Wavevectors q are in the reciprocal axes of the conventional cell.", "The remaining notes are on the crystal's structure and ground state.", "In our tests on oxides, the gap in r²SCAN with a U missed measured ones by 0.5 eV on average, and was about as often too wide as too narrow.", "r²SCAN+U can choose the wrong magnetic order, or give one to a crystal that really has none."], "caution": "Some of these results are doubtful; see the notes after them.", "values": {"has_imaginary_modes": true, "most_imaginary_frequency_cm-1": -67, "most_imaginary_at": "q = (1, 0, 0)", "highest_frequency_cm-1": 1147, "optical_frequencies_at_gamma_cm-1": [110, 123, 135, 145, 169, 179, 180, 187, 189, 201, 233, 249, 253, 253, 264, 275, 289, 289, 307, 314, 318, 319, 333, 343, 353, 377, 383, 400, 408, 418, 445, 462, 462, 481, 483, 491, 496, 520, 521, 549, 556, 616, 656, 726, 745, 872, 891, 933, 935, 945, 996, 999, 1005, 1026, 1027, 1028, 1058], "highest_longitudinal_frequency_at_gamma_cm-1": 1130, "frequencies_at_zone_boundary_cm-1": {"q = (1, 0, 0)": [-67, 69, 100, 115, 131, 133, 146, 166, 172, 174, 178, 182, 190, 233, 235, 236, 258, 270, 271, 277, 289, 290, 308, 323, 332, 349, 361, 363, 387, 391, 408, 432, 439, 444, 461, 464, 488, 496, 498, 500, 517, 525, 536, 544, 629, 653, 712, 758, 900, 918, 930, 937, 944, 976, 999, 1002, 1009, 1021, 1040, 1147], "q = (1/2, 1/2, 0)": [79, 88, 95, 111, 122, 130, 137, 161, 164, 177, 193, 199, 206, 208, 228, 232, 249, 258, 282, 288, 289, 304, 315, 323, 339, 340, 342, 358, 385, 385, 416, 417, 438, 441, 456, 472, 473, 493, 501, 502, 519, 531, 543, 554, 624, 655, 720, 752, 889, 896, 935, 936, 966, 981, 995, 1005, 1023, 1028, 1052, 1132], "q = (1/2, 1/2, 1/2)": [90, 108, 120, 147, 150, 155, 162, 175, 183, 187, 193, 197, 211, 241, 243, 257, 257, 271, 284, 286, 296, 296, 314, 316, 330, 338, 343, 349, 368, 394, 402, 410, 424, 431, 442, 447, 467, 486, 512, 513, 540, 548, 554, 560, 656, 667, 693, 698, 897, 908, 921, 930, 974, 1000, 1013, 1018, 1034, 1038, 1051, 1077], "q = (1, 0, 1/2)": [98, 98, 122, 122, 160, 160, 177, 177, 189, 189, 190, 190, 209, 209, 230, 230, 269, 269, 293, 293, 298, 298, 316, 316, 330, 330, 348, 348, 389, 389, 414, 414, 431, 431, 454, 454, 457, 457, 511, 511, 551, 551, 555, 555, 649, 649, 699, 699, 907, 907, 926, 926, 975, 975, 1016, 1016, 1031, 1031, 1074, 1074], "q = (0, 0, 1/2)": [103, 103, 123, 123, 145, 145, 171, 171, 191, 191, 215, 215, 235, 235, 241, 241, 256, 256, 292, 292, 297, 297, 307, 307, 327, 327, 351, 351, 362, 362, 412, 412, 433, 433, 442, 442, 474, 474, 521, 521, 533, 533, 570, 570, 666, 666, 694, 694, 899, 899, 929, 929, 984, 984, 1020, 1020, 1044, 1044, 1054, 1054]}, "dispersion_cm-1": {"(ζ, 0, 0)": {"ζ = 0": [0, 0, 0, 110, 123, 135, 145, 169, 180, 185, 187, 189, 201, 240, 249, 253, 254, 264, 275, 289, 307, 309, 314, 318, 333, 334, 343, 353, 383, 400, 408, 412, 420, 445, 462, 462, 481, 484, 491, 496, 521, 527, 549, 556, 629, 656, 726, 745, 872, 891, 935, 935, 980, 996, 999, 1005, 1027, 1028, 1058, 1114], "ζ = 1/2*": [54, 62, 111, 126, 133, 133, 134, 143, 164, 171, 184, 191, 209, 221, 240, 244, 255, 255, 271, 273, 293, 301, 315, 322, 339, 347, 352, 368, 379, 400, 401, 423, 439, 443, 456, 467, 481, 486, 487, 508, 511, 525, 549, 551, 630, 655, 717, 753, 889, 897, 933, 936, 966, 992, 992, 1007, 1015, 1024, 1051, 1133], "ζ = 1": [-67, 69, 100, 115, 131, 133, 146, 166, 172, 174, 178, 182, 190, 233, 235, 236, 258, 270, 271, 277, 289, 290, 308, 323, 332, 349, 361, 363, 387, 391, 408, 432, 439, 444, 461, 464, 488, 496, 498, 500, 517, 525, 536, 544, 629, 653, 712, 758, 900, 918, 930, 937, 944, 976, 999, 1002, 1009, 1021, 1040, 1147]}, "(0, ζ, 0)": {"ζ = 0": [0, 0, 0, 110, 123, 135, 145, 169, 179, 180, 189, 201, 201, 233, 249, 253, 253, 264, 289, 289, 307, 309, 314, 318, 319, 336, 343, 353, 377, 383, 400, 418, 420, 445, 462, 465, 483, 491, 496, 518, 520, 539, 549, 556, 616, 656, 726, 745, 872, 914, 933, 935, 945, 996, 1005, 1019, 1026, 1027, 1028, 1130], "ζ = 1/2*": [30, 78, 94, 111, 118, 120, 143, 162, 168, 169, 193, 194, 212, 223, 225, 233, 262, 277, 280, 288, 296, 296, 315, 318, 336, 337, 346, 354, 381, 387, 407, 419, 430, 447, 457, 472, 479, 487, 506, 517, 523, 535, 538, 542, 623, 656, 719, 752, 882, 915, 933, 937, 944, 992, 998, 1010, 1024, 1026, 1030, 1138], "ζ = 11/12*": [-68, 73, 100, 115, 131, 134, 142, 166, 170, 176, 179, 183, 191, 233, 233, 236, 259, 270, 272, 277, 289, 290, 309, 323, 332, 348, 361, 362, 387, 391, 408, 430, 441, 444, 461, 463, 487, 494, 500, 501, 517, 525, 536, 544, 629, 653, 712, 757, 899, 918, 930, 937, 944, 976, 1000, 1002, 1009, 1022, 1039, 1146], "ζ = 1": [-67, 69, 100, 115, 131, 133, 146, 166, 172, 174, 178, 182, 190, 233, 235, 236, 258, 270, 271, 277, 289, 290, 308, 323, 332, 349, 361, 363, 387, 391, 408, 432, 439, 444, 461, 464, 488, 496, 498, 500, 517, 525, 536, 544, 629, 653, 712, 758, 900, 918, 930, 937, 944, 976, 999, 1002, 1009, 1021, 1040, 1147]}, "(0, 0, ζ)": {"ζ = 0": [0, 0, 0, 110, 123, 135, 145, 169, 180, 180, 187, 189, 201, 236, 249, 253, 254, 264, 275, 289, 293, 307, 314, 318, 319, 333, 343, 353, 377, 383, 400, 408, 425, 445, 462, 462, 481, 491, 496, 517, 521, 549, 556, 569, 646, 656, 726, 745, 872, 891, 935, 944, 994, 996, 999, 1005, 1027, 1028, 1058, 1073], "ζ = 1/4*": [65, 72, 117, 128, 135, 147, 167, 173, 184, 199, 202, 204, 210, 218, 220, 236, 253, 257, 269, 284, 296, 304, 314, 326, 332, 337, 338, 356, 379, 384, 404, 408, 430, 434, 455, 458, 459, 492, 512, 526, 532, 538, 541, 578, 639, 667, 707, 732, 883, 902, 919, 957, 971, 994, 1011, 1013, 1035, 1036, 1054, 1068], "ζ = 1/2": [103, 103, 123, 123, 145, 145, 171, 171, 191, 191, 215, 215, 235, 235, 241, 241, 256, 256, 292, 292, 297, 297, 307, 307, 327, 327, 351, 351, 362, 362, 412, 412, 433, 433, 442, 442, 474, 474, 521, 521, 533, 533, 570, 570, 666, 666, 694, 694, 899, 899, 929, 929, 984, 984, 1020, 1020, 1044, 1044, 1054, 1054]}}, "density_of_states": {"bin_width_cm-1": 100, "percent_of_modes": [3, 16, 16, 15, 13, 10, 4, 3, 2, 9, 9, 1], "percent_imaginary": 0.1}, "mean_frequency_cm-1": null, "zero_point_energy_meV_per_atom": null, "vibrational_entropy_J_per_K_mol_atoms": null, "isochoric_heat_capacity_J_per_K_mol_atoms": null}, "structure": {"cell": {"a": 10.073, "b": 8.881, "c": 5.358, "beta": 112.02}, "sites": [["Mg", "4e", 0, 0.2385, 0.25], ["Fe", "4e", 0, 0.5969, 0.25], ["Si", "8f", 0.2063, 0.0883, 0.6959], ["O", "8f", 0.1184, 0.2418, 0.6494], ["O", "8f", 0.121, 0.404, 0.1765], ["O", "8f", 0.1523, 0.0288, 0.3779]], "relaxed_in": "r²SCAN+U (U = 2.5 eV on Fe)", "starting_structure": "a calculated one from the Alexandria database"}, "ground_state": {"method": "r²SCAN+U", "program": "our DFT code", "energy_above_hull_meV_per_atom": 32, "magnetic_order": "antiferromagnetic"}, "notes_on_the_results": {"notes": ["For the interpolation, each force constant, apart from the dipoles' part, which is summed by Ewald's method, is shared among its pair's periodic images, with weights that fall as the seventh power of their distance, and the shares are then adjusted to meet Born and Huang's conditions of rotational invariance and zero stress. That leaves the modes at the superlattice's own wavevectors as they were calculated.", "There are imaginary modes at 1 of the 6 wavevectors that were calculated. The lowest calculated mode is 67i cm⁻¹ at the zone-boundary point q = (1, 0, 0). It has 81% of its kinetic energy on O and 10% on Si. O moves furthest. So the crystal would distort at 0 K, unless zero-point motion prevents it. Heat can make such a structure stable, which harmonic phonons can't show.", "The sums over the modes don't count as values, since they need every mode to be real. With every imaginary mode taken as a real one of the same size, the sums over the zone give a mean frequency of 474 cm⁻¹, a zero-point energy of 88.2 meV per atom, and at 298 K an entropy of 15.2 and a heat capacity of 16.6 J/(K·mol of atoms). The lowest gap in the spectrum runs from 585 to 612 cm⁻¹.", "The forces are those of its calculated antiferromagnetic order at 0 K.", "The dispersion's lines are in the reciprocal axes of the conventional cell, and run from Γ up to the wave that doubles the primitive cell. A point with * is interpolated, which is least sure for the lowest branches, and can make a real mode imaginary, or an imaginary one real. At ζ = 0 the longitudinal modes have their shift for that direction. A mode with * that lies below the lowest calculated one may be the interpolation's own error.", "The remaining notes are on the crystal's structure and ground state.", "The crystal lies 32 meV per atom above another structure of this formula, one from the Materials Project in space group Pbca."]}, "run_times": {"this_property": ["Our DFT code, r²SCAN+U single point, 139 runs (spin-polarised): from 25 s (40 atoms, 48 k-points) to 2.1 min (80 atoms, 24 k-points) on 16 vCPUs, summing to 3.0 h.", "Our DFT code, PBEsol+U single point, 3 runs (40 atoms, spin-polarised): from 9 s (24 k-points) to 31 s (96 k-points) on 16 vCPUs (AMD EPYC), summing to 51 s.", "Our DFT code, PBEsol+U search for the lowest filling of the orbitals (40 atoms, 6 k-points, spin-polarised, light settings): 81 s on 4 vCPUs (Intel Xeon).", "Our DFT code, PBEsol+U relaxation (40 atoms, 24 k-points, spin-polarised, 6 steps): 18 s on 16 vCPUs (AMD EPYC).", "Our DFT code, PBEsol+U single point with band energies, 2 runs (40 atoms, 96 k-points, spin-polarised): 26 s (bands at 10 k-points) and 32 s (bands at 46 k-points) on 16 vCPUs.", "Our DFT code, PBEsol+U DFPT permittivity and Born charges with their ground state (40 atoms, 45 k-points, 96-point k-mesh for the field's response in a reduced basis, spin-polarised): 9.1 min on 16 vCPUs (Intel Xeon).", "phonopy, phonon spectrum and thermal properties from given force constants (20 atoms): 16 s on 4 vCPUs (Intel Xeon).", "phonopy, phonon spectrum and thermal properties from given force constants (20 atoms): 55 s on 1 vCPU (Intel Xeon).", "phonopy, phonon density of states from given force constants (20 atoms): 17 s on 1 vCPU (Intel Xeon).", "phonopy, phonon dispersion from given force constants (20 atoms): 1 s on 1 vCPU (Intel Xeon).", "Together these used 51 vCPU-hours."]}}